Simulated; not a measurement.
{"formula": "Rb2GeTeSe2", "space_group": "C2/m", "property": "electric field gradients and quadrupole couplings", "method": {"name": "r²SCAN+rVV10", "program": "dft", "known_error": "In our tests on 74 crystals, 83 quadrupole couplings of various elements lay typically 10% from the measured ones, and within 25% four times in five, though small ones can be far off."}, "notes": ["The gradients are for atoms at rest. Vzz is the tensor's principal value of largest size. A coupling is the size of eQVzz/h, for the isotope's tabulated quadrupole moment Q (Stone, IAEA, INDC(NDS)-0833, 2021). A site's number counts its element's sites in the structure's order.", "Spin–orbit coupling is left out, which can move the gradients at and beside Te. In our tests it moved some heavy elements' by next to nothing, and Bi's in Bi₂Se₃ by over half.", "The remaining notes are on the crystal's structure and ground state.", "The gap in r²SCAN+rVV10 is typically 20 to 30% too narrow, by our tests."], "values": {"sites": {"Rb1": {"Vzz_1e21_V_per_m2": 3.11, "asymmetry": 0.65, "Vzz_axis": "at 49° to its shortest bond (to Se)", "isotope": "87Rb", "quadrupole_coupling_size_MHz": 10.0, "highest_NQR_line_MHz": 5.37}, "Rb2": {"Vzz_1e21_V_per_m2": 2.54, "asymmetry": 0.66, "Vzz_axis": "at 60° to its shortest bond (to Se)", "isotope": "87Rb", "quadrupole_coupling_size_MHz": 8.21, "highest_NQR_line_MHz": 4.39}, "Ge": {"Vzz_1e21_V_per_m2": -8.19, "asymmetry": 0.66, "isotope": "73Ge", "quadrupole_coupling_size_MHz": 38.8, "highest_NQR_line_MHz": 6.24}, "Te": {"Vzz_1e21_V_per_m2": 68.0, "asymmetry": 0.0}, "Se1": {"Vzz_1e21_V_per_m2": -33.9, "asymmetry": 0.39}, "Se2": {"Vzz_1e21_V_per_m2": 38.3, "asymmetry": 0.13}}}, "structure": {"cell": {"a": 13.995, "b": 7.244, "c": 10.255, "beta": 124.62}, "sites": [["Rb", "4i", 0.08, 0, 0.3658], ["Rb", "4i", 0.2823, 0, 0.1549], ["Ge", "4i", 0.3823, 0, 0.8158], ["Te", "4i", 0.3995, 0, 0.5836], ["Se", "4g", 0, 0.2515, 0], ["Se", "4i", 0.2013, 0, 0.7697]], "relaxed_in": "r²SCAN+rVV10", "starting_structure": "a calculated one from the Open Quantum Materials Database"}, "ground_state": {"method": "r²SCAN+rVV10", "program": "dft", "energy_above_hull_meV_per_atom": 5, "magnetic_order": "none"}, "run_times": {"this_property": ["r²SCAN+rVV10 single point with electric field gradients (12 atoms, 100 k-points): 9 s on 16 vCPUs (Intel Xeon)."]}}